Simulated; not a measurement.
{"formula": "Mg14ZnCoO16", "space_group": "Pmmm", "property": "electric field gradients and quadrupole couplings", "method": {"name": "r²SCAN+U (U = 2.3 eV on Co)", "program": "dft", "known_error": "In our tests on 74 crystals, none a known magnet or with a U, 83 quadrupole couplings lay typically 10% from the measured ones, but small ones can be far off, and in four salts with nearly degenerate d orbitals Fe's Mössbauer splittings were mostly 1.6 to 3 times too large."}, "notes": ["The gradients are for atoms at rest. Vzz is the tensor's principal value of largest size. A coupling is the size of eQVzz/h, for the isotope's tabulated quadrupole moment Q (Stone, IAEA, INDC(NDS)-0833, 2021). A site's number counts its element's sites in the structure's order.", "The gradients are those of the magnetic state, whose order, uneven filling of the orbitals or slight distortion can give a site a gradient or an asymmetry that the structure's symmetry forbids. Where it makes a site's atoms differ, the largest is given. An NQR line leaves out the hyperfine field of that order, which would split it.", "The remaining notes are on the crystal's structure and ground state.", "In our tests on oxides, the gap in r²SCAN with a U missed measured ones by 0.5 eV on average, and was about as often too wide as too narrow.", "r²SCAN+U can choose the wrong magnetic order, or give one to a crystal that really has none."], "caution": "The crystal's structure or ground state is in some doubt; see the notes after the results.", "structure": {"cell": {"a": 4.212, "b": 8.425, "c": 8.428}, "sites": [["Mg", "1a", 0, 0, 0], ["Mg", "1e", 0, 0.5, 0], ["Mg", "2o", 0.5, 0.25, 0], ["Mg", "2p", 0.5, 0.25, 0.5], ["Mg", "2s", 0.5, 0, 0.2502], ["Mg", "2t", 0.5, 0.5, 0.2503], ["Mg", "4u", 0, 0.2501, 0.2502], ["Zn", "1c", 0, 0, 0.5], ["Co", "1g", 0, 0.5, 0.5], ["O", "1b", 0.5, 0, 0], ["O", "1d", 0.5, 0, 0.5], ["O", "1f", 0.5, 0.5, 0], ["O", "1h", 0.5, 0.5, 0.5], ["O", "2m", 0, 0.25, 0], ["O", "2n", 0, 0.2499, 0.5], ["O", "2q", 0, 0, 0.2467], ["O", "2r", 0, 0.5, 0.2467], ["O", "4v", 0.5, 0.25, 0.2508]], "relaxed_in": "r²SCAN+U (U = 2.3 eV on Co)", "starting_structure": "a calculated one from the Materials Project"}, "values": {"sites": {"Mg1": {"Vzz_1e21_V_per_m2": -0.186, "asymmetry": 0.04, "isotope": "25Mg", "quadrupole_coupling_size_MHz": 0.897, "highest_NQR_line_MHz": 0.269}, "Mg2": {"Vzz_1e21_V_per_m2": -0.169, "asymmetry": 0.08, "isotope": "25Mg", "quadrupole_coupling_size_MHz": 0.811, "highest_NQR_line_MHz": 0.243}, "Mg3": {"Vzz_1e21_V_per_m2": 0.122, "asymmetry": 0.08, "isotope": "25Mg", "quadrupole_coupling_size_MHz": 0.586, "highest_NQR_line_MHz": 0.176}, "Mg4": {"Vzz_1e21_V_per_m2": -0.2, "asymmetry": 0.07, "isotope": "25Mg", "quadrupole_coupling_size_MHz": 0.97, "highest_NQR_line_MHz": 0.291}, "Mg5": {"Vzz_1e21_V_per_m2": -0.038, "asymmetry": 0.4, "isotope": "25Mg", "quadrupole_coupling_size_MHz": 0.183, "highest_NQR_line_MHz": 0.053}, "Mg6": {"Vzz_1e21_V_per_m2": -0.046, "asymmetry": 0.45, "isotope": "25Mg", "quadrupole_coupling_size_MHz": 0.219, "highest_NQR_line_MHz": 0.063}, "Mg7": {"Vzz_1e21_V_per_m2": -0.053, "asymmetry": 0.29, "isotope": "25Mg", "quadrupole_coupling_size_MHz": 0.254, "highest_NQR_line_MHz": 0.075}, "Zn": {"Vzz_1e21_V_per_m2": 0.41, "asymmetry": 0.16, "isotope": "67Zn", "quadrupole_coupling_size_MHz": 1.21, "highest_NQR_line_MHz": 0.362}, "Co": {"Vzz_1e21_V_per_m2": 10.7, "asymmetry": 0.15, "Vzz_axis": "at 54° to its shortest bond (to O)", "isotope": "59Co", "quadrupole_coupling_size_MHz": 109, "highest_NQR_line_MHz": 23.3}, "O1": {"Vzz_1e21_V_per_m2": -0.127, "asymmetry": 0.59, "isotope": "17O", "quadrupole_coupling_size_MHz": 0.079, "highest_NQR_line_MHz": 0.022}, "O2": {"Vzz_1e21_V_per_m2": 3.74, "asymmetry": 0.02, "isotope": "17O", "quadrupole_coupling_size_MHz": 2.32, "highest_NQR_line_MHz": 0.695}, "O3": {"Vzz_1e21_V_per_m2": -0.115, "asymmetry": 0.62, "isotope": "17O", "quadrupole_coupling_size_MHz": 0.071, "highest_NQR_line_MHz": 0.02}, "O4": {"Vzz_1e21_V_per_m2": 3.67, "asymmetry": 0.33, "isotope": "17O", "quadrupole_coupling_size_MHz": 2.27, "highest_NQR_line_MHz": 0.668}, "O5": {"Vzz_1e21_V_per_m2": -0.12, "asymmetry": 0.61, "isotope": "17O", "quadrupole_coupling_size_MHz": 0.074, "highest_NQR_line_MHz": 0.021}, "O6": {"Vzz_1e21_V_per_m2": 3.63, "asymmetry": 0.16, "isotope": "17O", "quadrupole_coupling_size_MHz": 2.25, "highest_NQR_line_MHz": 0.671}, "O7": {"Vzz_1e21_V_per_m2": 1.65, "asymmetry": 0.0, "isotope": "17O", "quadrupole_coupling_size_MHz": 1.02, "highest_NQR_line_MHz": 0.307}, "O8": {"Vzz_1e21_V_per_m2": 1.64, "asymmetry": 0.3, "isotope": "17O", "quadrupole_coupling_size_MHz": 1.01, "highest_NQR_line_MHz": 0.299}, "O9": {"Vzz_1e21_V_per_m2": 0.02, "asymmetry": 0.43, "isotope": "17O", "quadrupole_coupling_size_MHz": 0.012, "highest_NQR_line_MHz": 0.004}}}, "ground_state": {"method": "r²SCAN+U", "program": "dft", "energy_above_hull_meV_per_atom": 6, "magnetic_order": "antiferromagnetic"}, "notes_on_the_results": {"notes": ["By Löwdin's projections, Co's d orbitals hold 7.29 electrons, and dxy + dx²−y² − (dxz + dyz)/2 − dz² is +0.41, with z along the axis of Vzz. These counts move charge from anions to cations, so they compare only between sites with like neighbours, and to about 0.03 electron. A positive imbalance makes Vzz more positive, but uneven p orbitals, which aren't counted, often outweigh it.", "The remaining notes are on the crystal's structure and ground state.", "The electrons with a U may settle in several states, and this is the lowest that a search found in this cell."]}, "run_times": {"this_property": ["r²SCAN+U single point with electric field gradients (64 atoms, 72 k-points, spin-polarised): 2.0 min on 16 vCPUs (AMD EPYC).", "r²SCAN+U single point (64 atoms, 72 k-points, spin-polarised): 2.6 min on 16 vCPUs (AMD EPYC).", "Together these used 74 vCPU-minutes."]}}